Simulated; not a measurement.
{"formula": "Hf4AgZn", "space_group": "P4/mmm", "property": "plasma frequency and Fermi velocity", "method": {"name": "r²SCAN", "program": "The DFT code and BoltzTraP2 26.3.1", "known_error": "In our tests on 28 metals, its plasma frequencies missed the measured ones by 13% in the median and were mostly too high, most of all in the magnets Fe and FeSn, at 1.7 and 2.6 times the measured."}, "notes": ["BoltzTraP2 interpolated the bands from 168 irreducible k-points. The sums over the Fermi surface are at 300 K, without spin–orbit coupling. The plasma frequency is Drude's, unscreened. All electrons are taken to have one mean free path λ, which isn't calculated. Correlations that make electrons heavier are left out."], "structure": {"cell": {"a": 3.22, "c": 11.565}, "sites": [["Hf", "2g", 0, 0, 0.3465], ["Hf", "2h", 0.5, 0.5, 0.1695], ["Ag", "1a", 0, 0, 0], ["Zn", "1d", 0.5, 0.5, 0.5]], "relaxed_in": "r²SCAN", "starting_structure": "a calculated one, made by putting other elements into a structure from the Materials Project or the Crystallography Open Database and relaxing it with the learned potential PET-OMat"}, "values": {"plasma_frequency_eV": 3.18, "rms_fermi_velocity_1e5_m_per_s": 3.92, "resistivity_times_mean_free_path_1e-16_ohm_m2": 20.7, "lowest_plasma_frequency_eV": 2.47, "highest_plasma_frequency_eV": 3.48, "resistivity_times_mean_free_path_along_best_axis_1e-16_ohm_m2": 17.8, "resistivity_times_mean_free_path_along_worst_axis_1e-16_ohm_m2": 30.9}, "ground_state": {"method": "r²SCAN", "program": "dft", "energy_above_hull_meV_per_atom": 0, "magnetic_order": "none"}, "notes_on_the_results": {"notes": ["The plasma frequency is 3.48 eV in the ab plane and 2.47 along c, with a root mean square of 3.18. On their own k-mesh, these sums have 0.50 states per eV and atom at the Fermi level.", "The resistivity times λ is 17.8 × 10⁻¹⁶ Ω m² in the ab plane and 30.9 along c, with a harmonic mean of 20.7."]}, "run_times": {"this_property": ["r²SCAN single point with band energies, 2 runs (6 atoms, 392 k-points): 14 s (bands at 72 k-points) and 21 s (bands at 168 k-points) on 4 vCPUs (AMD EPYC).", "r²SCAN single point with band energies (6 atoms, 392 k-points, bands at 320 k-points): 17 s on 16 vCPUs (AMD EPYC).", "BoltzTraP2, band interpolation and Boltzmann transport, 2 runs (6 atoms): 3 s (4 bands, 72 irreducible k-points) and 4 s (5 bands, 168 irreducible k-points) on 4 vCPUs (AMD EPYC).", "Together these used 7.3 vCPU-minutes."]}}